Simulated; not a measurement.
{"material": "amorphous SiO₂/largely crystalline HfO₂ with an oxide layer of 75% B and 25% Ag", "family": "dipole layers between amorphous silica and largely crystalline hafnia", "design": {"dopant": "Ag", "codopant": "B", "share": 75}, "added_cations_1e14_per_cm2": {"Ag": 1.81, "B": 5.44}, "method": "Learned potentials made this structure. NEP89 quenched the two films, and PET-MAD relaxed them, and then, with every mass set to 25 u, melted the middle of the stack at 5000 K, held it at 3200 K for 4.5 ps, cooled it to 1400 K in 9 ps and then to 100 K, and relaxed it. r²SCAN at 500 eV (PAW, Γ point, dipole correction) then relaxed it for up to 12 steps, towards 0.12 eV/Å. Atoms tagged 0 stayed where the potentials put them, and those tagged 2 moved as one body. The undoped stacks' and crystalline oxides' values were calculated beforehand in the DFT code, with the same PAW files. A threshold shift is the vacuum step of a blank, which is the same stack with a layer of HfO₂, less this stack's.", "check_against_measurements": "This method missed its check: for six elements, differences between mean shifts were 0.32 V off, where 0.25 was allowed and predicting no change gives 0.44. That supports a large change's direction, and not its size. The other quantities are unchecked. No measured shift was compared for Ag. No measured shift was compared for B.", "limits": "There is no silicon channel, gate metal or fixed charge, and the layer was put at the interface by hand. The potentials have no explicit long-range electrostatics. PET-MAD's energies favour large dipoles more than r²SCAN's do, so it probably exaggerates differences between layers. The slab's free faces can set its gap. The melt's height is fixed by an assumed volume for each oxide, which the added thickness mostly repeats.", "note": "This is one small glass. Its step scatters from glass to glass by 0.6 to 1.2 V, depending on the layer, so only the mean of many is a prediction. A state's shares are as the DFT code divides it among the atoms, and another division would give other shares.", "zero_of_the_shifts": "The blank only adds HfO₂ to HfO₂, which should shift nothing, yet its vacuum step lies 0.26 ± 0.05 V from that of the stack with no layer, for an unknown cause. So the zero of these shifts is unsure by about that much, and those from the blank were mostly more negative than the measured ones.", "threshold_shift_of_all_cells_V": {"mean": -0.613, "standard_error": 0.095, "cells": 127, "mean_from_the_stack_with_no_layer": -0.352}, "r2SCAN": {"vacuum_step_hafnia_less_silica_eV": -1.492, "slab_gap_eV": 3.728, "highest_filled_state_shares": {"O": 0.38, "Si": 0.0, "Hf": 0.01, "B": 0.02, "Ag": 0.58}, "lowest_empty_state_shares": {"O": 0.4, "Si": 0.0, "Hf": 0.6, "B": 0.0, "Ag": 0.0}, "threshold_shift_V": -0.893, "largest_force_left_eV_per_angstrom": 1.006, "dopants": {"Ag": {"effective_coordination_number": 3.23, "oxygen_bond_angstrom": 2.356, "share_of_its_oxygens_on_Si": 0.14, "share_of_its_oxygens_on_Hf": 0.71}, "B": {"effective_coordination_number": 2.82, "oxygen_bond_angstrom": 1.352, "share_of_its_oxygens_on_Si": 0.31, "share_of_its_oxygens_on_Hf": 0.56}}, "Si_O_Si_bridges": 45, "oxygens_on_one_Si": 6, "O_O_bonds": 0}, "structure_from_the_learned_potentials": {"cell_angstrom": [10.5, 10.5, 29.0], "elements": "O Si Si Si O O O Si O O O Si Si O Si O Si Si Si O Si O O Si O O O Si Si O O O O O Si O O Si O O Si O O O O Si O O Si O O O O Si O Si O O O Si Si O O Si O O O O O O O O Hf O O Hf O O O O Hf O O Hf Hf O Hf O O O Hf O Hf O O O O O Hf O Hf O O O Hf O O Hf O O Hf Hf O O Hf O O O O Hf Hf O O O O Hf O Hf O O Hf O O O Hf O O O Hf O Hf O O Hf O B O Ag O O O O B Ag B O B B O B O O", "tags": "111000111110010001101110010110011100010110000011001010110000011100100001212122111212211222111112212121112212111121222211221111222212112222221121111111111111111111", "positions_angstrom": [[9.875, 0.438, 13.222], [4.175, 4.564, 11.544], [6.439, 7.284, 9.348], [1.159, 3.825, 6.161], [6.919, 7.622, 6.176], [6.469, 1.469, 6.398], [10.32, 4.157, 10.094], [9.893, 4.158, 11.647], [9.934, 6.879, 17.975], [7.85, 0.899, 11.41], [4.122, 9.954, 11.485], [8.874, 3.632, 6.486], [10.361, 4.846, 8.661], [6.262, 5.707, 16.089], [3.841, 4.795, 5.964], [1.033, 4.197, 7.747], [7.846, 0.888, 7.075], [7.139, 1.402, 10.021], [4.8, 9.878, 10.03], [4.77, 3.497, 5.565], [7.051, 4.506, 10.955], [10.153, 0.799, 10.473], [10.242, 8.745, 16.218], [8.081, 8.376, 7.06], [1.217, 0.791, 8.397], [8.411, 4.793, 11.807], [1.856, 8.238, 7.578], [2.637, 9.721, 12.028], [0.647, 10.384, 9.624], [8.982, 2.022, 6.779], [10.392, 9.069, 9.03], [5.739, 4.295, 11.9], [5.586, 8.443, 10.103], [3.542, 10.415, 15.26], [2.26, 1.358, 7.295], [3.602, 4.779, 7.564], [3.718, 9.927, 8.788], [9.402, 1.144, 11.848], [2.317, 4.683, 5.372], [7.232, 3.064, 10.144], [1.881, 4.538, 13.401], [7.567, 8.204, 8.62], [1.594, 2.268, 6.146], [10.159, 4.002, 5.534], [4.715, 6.122, 5.643], [6.066, 3.047, 6.448], [3.881, 6.158, 11.703], [5.65, 0.764, 9.974], [0.318, 7.854, 8.054], [0.245, 6.421, 8.827], [1.696, 9.882, 10.74], [8.157, 9.908, 6.519], [1.187, 0.491, 15.233], [4.162, 3.597, 8.506], [9.751, 2.671, 12.19], [3.438, 6.986, 13.046], [7.372, 3.883, 5.924], [3.384, 2.216, 8.107], [7.768, 0.681, 8.661], [3.17, 9.232, 7.412], [5.41, 7.195, 6.653], [3.97, 4.011, 10.039], [6.88, 5.958, 10.191], [10.161, 0.886, 14.785], [5.585, 6.609, 8.168], [2.811, 0.039, 6.518], [3.095, 3.85, 12.543], [9.612, 7.793, 6.933], [8.996, 4.578, 7.809], [4.389, 8.449, 6.721], [5.712, 3.369, 8.02], [2.417, 6.0, 13.898], [4.204, 0.003, 23.199], [7.256, 6.925, 13.414], [5.676, 0.004, 21.814], [3.068, 10.427, 19.333], [2.911, 8.761, 23.571], [8.196, 7.003, 21.62], [10.458, 4.532, 16.277], [7.093, 8.811, 20.007], [6.239, 7.429, 15.142], [8.2, 3.504, 21.621], [7.023, 1.76, 19.996], [4.204, 3.504, 23.202], [6.788, 5.257, 22.106], [4.207, 1.713, 19.604], [0.752, 5.281, 18.15], [5.671, 7.005, 21.812], [0.105, 1.753, 23.622], [0.104, 8.755, 23.625], [5.807, 1.818, 18.328], [9.644, 1.917, 19.735], [8.457, 10.445, 19.541], [4.552, 0.333, 17.463], [1.831, 5.337, 19.975], [2.951, 0.005, 21.614], [5.352, 8.753, 23.627], [1.804, 8.723, 19.983], [9.456, 3.504, 23.202], [7.081, 5.216, 19.885], [1.538, 5.258, 22.1], [1.522, 1.472, 19.799], [1.92, 3.66, 18.005], [4.641, 7.429, 13.969], [1.541, 1.756, 22.099], [0.42, 7.007, 21.809], [7.082, 0.039, 18.076], [6.791, 1.754, 22.107], [2.221, 9.784, 17.721], [1.93, 6.954, 17.925], [5.823, 5.326, 18.138], [8.583, 6.922, 19.461], [5.676, 3.505, 21.815], [9.652, 4.955, 19.427], [1.54, 8.756, 22.098], [0.425, 0.006, 21.809], [0.102, 5.255, 23.625], [5.349, 5.255, 23.628], [9.555, 8.719, 19.581], [3.247, 3.6, 19.412], [9.454, 7.005, 23.202], [8.202, 10.498, 21.622], [4.7, 7.029, 17.979], [10.358, 0.213, 18.484], [4.353, 5.287, 19.678], [5.91, 8.735, 18.299], [2.949, 3.506, 21.618], [9.459, 0.002, 23.201], [8.162, 5.257, 23.576], [8.165, 1.756, 23.577], [0.6, 8.665, 18.094], [2.909, 5.26, 23.571], [1.476, 3.62, 14.654], [5.258, 9.012, 16.218], [6.789, 8.754, 22.105], [2.944, 7.014, 21.616], [0.423, 3.507, 21.81], [2.912, 1.757, 23.571], [4.201, 7.006, 23.2], [5.352, 1.754, 23.628], [3.234, 7.046, 19.473], [4.388, 8.906, 19.606], [8.162, 8.754, 23.578], [8.329, 3.496, 19.565], [2.36, 0.245, 13.234], [9.021, 9.235, 15.794], [7.176, 7.129, 18.082], [0.601, 7.598, 14.49], [8.99, 0.106, 15.584], [9.61, 7.524, 12.754], [9.982, 2.459, 15.189], [7.246, 3.34, 17.912], [4.371, 10.081, 16.289], [8.379, 5.175, 16.114], [8.45, 7.214, 13.064], [0.561, 4.861, 12.505], [0.267, 1.244, 19.279], [2.369, 0.217, 14.612], [4.754, 3.548, 17.917], [0.31, 3.536, 15.405], [2.473, 8.217, 12.62], [7.931, 8.462, 15.572]]}, "structure_after_r2SCAN": {"cell_angstrom": [10.5, 10.5, 29.0], "elements": "O Si Si Si O O O Si O O O Si Si O Si O Si Si Si O Si O O Si O O O Si Si O O O O O Si O O Si O O Si O O O O Si O O Si O O O O Si O Si O O O Si Si O O Si O O O O O O O O Hf O O Hf O O O O Hf O O Hf Hf O Hf O O O Hf O Hf O O O O O Hf O Hf O O O Hf O O Hf O O Hf Hf O O Hf O O O O Hf Hf O O O O Hf O Hf O O Hf O O O Hf O O O Hf O Hf O O Hf O B O Ag O O O O B Ag B O B B O B O O", "tags": "111000111110010001101110010110011100010110000011001010110000011100100001212122111212211222111112212121112212111121222211221111222212112222221121111111111111111111", "positions_angstrom": [[9.741, 0.295, 13.102], [4.115, 4.499, 11.556], [6.425, 7.3, 9.354], [1.159, 3.825, 6.161], [6.919, 7.622, 6.176], [6.469, 1.469, 6.398], [10.309, 4.134, 10.081], [9.857, 4.116, 11.624], [9.184, 6.49, 17.895], [7.804, 0.901, 11.353], [4.085, 10.003, 11.484], [8.874, 3.632, 6.486], [10.361, 4.846, 8.661], [5.588, 5.103, 16.12], [3.841, 4.795, 5.964], [1.033, 4.197, 7.747], [7.846, 0.888, 7.075], [7.098, 1.423, 9.985], [4.782, 9.896, 10.036], [4.77, 3.497, 5.565], [7.004, 4.507, 10.952], [10.158, 0.807, 10.44], [9.697, 8.455, 16.168], [8.081, 8.376, 7.06], [1.217, 0.791, 8.397], [8.383, 4.765, 11.776], [1.856, 8.238, 7.578], [2.609, 9.678, 12.012], [0.651, 10.375, 9.615], [8.982, 2.022, 6.779], [10.392, 9.069, 9.03], [5.691, 4.285, 11.899], [5.57, 8.462, 10.105], [3.201, 10.01, 15.152], [2.26, 1.358, 7.295], [3.602, 4.779, 7.564], [3.718, 9.927, 8.788], [9.349, 1.114, 11.784], [2.317, 4.683, 5.372], [7.185, 3.08, 10.121], [1.801, 4.466, 13.412], [7.567, 8.204, 8.62], [1.594, 2.268, 6.146], [10.159, 4.002, 5.534], [4.715, 6.122, 5.643], [6.066, 3.047, 6.448], [3.753, 6.078, 11.663], [5.611, 0.79, 9.944], [0.318, 7.854, 8.054], [0.245, 6.421, 8.827], [1.676, 9.79, 10.715], [8.157, 9.908, 6.519], [0.901, 0.163, 15.163], [4.162, 3.597, 8.506], [9.713, 2.629, 12.177], [3.426, 6.887, 13.048], [7.372, 3.883, 5.924], [3.384, 2.216, 8.107], [7.768, 0.681, 8.661], [3.17, 9.232, 7.412], [5.41, 7.195, 6.653], [3.939, 3.953, 10.047], [6.834, 5.977, 10.219], [9.923, 0.658, 14.682], [5.585, 6.609, 8.168], [2.811, 0.039, 6.518], [3.038, 3.788, 12.571], [9.612, 7.793, 6.933], [8.996, 4.578, 7.809], [4.389, 8.449, 6.721], [5.712, 3.369, 8.02], [2.37, 5.927, 13.92], [3.408, -0.442, 23.14], [7.369, 6.064, 14.116], [4.881, -0.44, 21.755], [2.301, 9.968, 19.328], [2.116, 8.316, 23.512], [7.401, 6.558, 21.561], [10.004, 4.368, 16.039], [6.345, 8.308, 19.941], [5.997, 6.963, 15.427], [7.404, 3.059, 21.562], [6.238, 1.343, 19.952], [3.409, 3.059, 23.143], [5.993, 4.812, 22.047], [3.437, 1.247, 19.534], [-0.002, 4.882, 18.05], [4.876, 6.56, 21.753], [-0.69, 1.308, 23.563], [-0.691, 8.31, 23.566], [5.06, 1.361, 18.288], [8.872, 1.51, 19.651], [7.736, 10.014, 19.498], [3.933, -0.239, 17.466], [1.031, 4.897, 19.906], [2.155, -0.44, 21.554], [4.556, 8.308, 23.568], [1.016, 8.282, 19.936], [8.661, 3.059, 23.143], [6.306, 4.838, 19.756], [0.742, 4.813, 22.041], [0.758, 1.076, 19.77], [1.113, 3.208, 17.93], [4.746, 7.128, 13.89], [0.746, 1.311, 22.04], [-0.375, 6.562, 21.75], [6.391, -0.382, 18.055], [5.996, 1.309, 22.048], [1.519, 9.36, 17.688], [1.212, 6.528, 17.864], [5.032, 4.813, 18.05], [7.767, 6.538, 19.301], [4.881, 3.06, 21.756], [8.86, 4.521, 19.272], [0.745, 8.312, 22.038], [-0.37, -0.439, 21.749], [-0.693, 4.81, 23.566], [4.554, 4.81, 23.569], [8.788, 8.29, 19.523], [2.432, 3.124, 19.342], [8.658, 6.56, 23.143], [7.407, 10.053, 21.562], [4.001, 6.581, 18.032], [9.637, -0.213, 18.459], [3.54, 4.786, 19.617], [5.11, 8.347, 18.311], [2.153, 3.062, 21.559], [8.663, -0.443, 23.142], [7.367, 4.812, 23.516], [7.37, 1.312, 23.518], [-0.121, 8.247, 18.061], [2.113, 4.815, 23.512], [1.296, 3.546, 14.635], [4.678, 8.472, 16.226], [5.994, 8.31, 22.046], [2.149, 6.569, 21.557], [-0.372, 3.062, 21.75], [2.117, 1.312, 23.511], [3.406, 6.561, 23.141], [4.557, 1.309, 23.569], [2.481, 6.574, 19.445], [3.599, 8.456, 19.638], [7.367, 8.309, 23.519], [7.557, 3.082, 19.512], [2.169, 0.205, 13.176], [8.565, 9.06, 15.664], [6.484, 6.868, 17.77], [0.638, 7.235, 14.895], [8.684, -0.075, 15.403], [9.444, 7.206, 13.297], [9.821, 2.24, 15.054], [6.489, 2.869, 17.851], [3.873, 9.582, 16.239], [7.729, 4.291, 16.023], [8.409, 6.664, 13.668], [0.518, 4.82, 12.487], [-0.487, 0.843, 19.229], [2.079, -0.026, 14.524], [3.967, 3.064, 17.855], [0.054, 3.381, 15.263], [2.559, 8.194, 12.669], [7.394, 8.42, 15.48]]}, "run_times": ["melt and quench of 2 cells with the learned potential PET-MAD, 64 runs (162 atoms): 2,825 to 5,617 s each on 4 vCPUs (AMD EPYC, Intel Xeon).", "r²SCAN relaxation, 127 runs (162 atoms): 125 to 1,172 s each on 16 vCPUs (AMD EPYC, Intel Xeon).", "HSE06 single point, 4 runs (162 atoms): 470 to 717 s each on 16 vCPUs (AMD EPYC, Intel Xeon)."]}